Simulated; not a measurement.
{"material": "amorphous SiO₂ on monolayer MoTe₂", "family": "amorphous insulators on monolayer channels", "design": {"channel": "MoTe2", "host": "Si", "guest": null, "share": 0.2, "nitrogen": 0}, "what": "one periodic stack of amorphous SiO₂ and monolayer MoTe₂, with two interfaces", "formula": "Mo12H8O110Si53Te24", "method": "A stack is periodic, with one perfect trigonal prismatic sheet of 12 formula units between the two faces of a film of the insulator. The film was melted and quenched alone by the learned potential PET-MAD, with every mass set to 25 u, and four hydrogens on each face, which extra anions balance (two H₂O in an oxide). Restraints kept it within 21 Å, the anions apart, and each hydrogen on an anion near its face. That potential, with D3's dispersion, laid the sheet on the film and set the stack's height. Then r²SCAN+rVV10 relaxed its atoms for up to about eight steps at Γ, and r²SCAN at one other k-point lined up the sheet and the film's middle by the potentials at their atoms. The insulator's edges are medians over 6 cells of the glass alone, which PET-MAD quenched and r²SCAN relaxed. They are from PBE0 with 1/ε∞ of exact exchange, in one snapshot of PET-MAD's zero-point and 300 K vibrations. The sheet is cut from the 2H crystal, as r²SCAN+rVV10 relaxes that. Its edges are the free sheet's in HSE06, each moved as spin–orbit coupling moves r²SCAN's. The code is our DFT code, but for the crystal, the spin–orbit shifts and the glass's ε∞, which are VASP's.", "check_against_measurements": {"summary": "This method failed its check, against 20 barriers for holes by photoemission on MoS₂ and WS₂ of one or more layers. A change of insulator was 1.31 eV off (root mean square), where 0.5 was allowed and predicting no change gives 1.28. The values were 1.0 eV off, and the worst, one each of TiO₂ and ZnO, 2.5 eV. Three changes of channel on silica were 0.95 eV off, against 0.57. Six conduction edges by internal photoemission were from 0.4 eV too low to 1.4 eV too high. These figures are from before hydrogen was tethered to the anions in the melt. The channel's gap, which the barrier for electrons subtracts, is unchecked, as are the density, the permittivity and the bonds.", "properties": {}}, "caveats": ["The barriers rest on the dipoles of the film's faces, which the potential and the assumed amount of hydrogen set, and the standard errors leave that out. The potential feels no long-range field, and nothing keeps a film unpolarised. So a stack's barriers are for the film's middle, between faces whose own can differ by 2 eV. An insulator that is grown on a sheet may meet it quite differently, and its screening of the sheet's gap isn't included.", "A stack has a gap if r²SCAN gives it over 0.3 eV at its one k-point. The others are averaged in, and the mean is unsound if they are the majority.", "By our own rule, a cell is partly crystallised if its cations' strongest Bragg peak is over half a perfect crystal's. Glassy ones have 0.15 to 0.4 of it, and some lie between.", "The hybrid's gaps of these glasses can miss those of real films by about 2 eV either way. Silica's is 9.9 eV against a measured 8.9 (Afanas'ev and Stesmans, 2000).", "The quick quench leaves defects in some films, such as molecules of water, or silicon with under four anions."], "against_photoemission": "In this design's estimate for four sheets, against channels of more than one layer, the insulator's conduction edge over the channel's valence edge is 0.44 eV below one group's measured value.", "this_stack": {"electron_barrier_ev": 2.447, "hole_barrier_ev": 6.01, "r2scan_gap_at_one_k_point_ev": 1.525}, "mean_of_all_stacks": {"electron_barrier_ev": 2.482, "hole_barrier_ev": 5.974, "percent_with_a_gap": 100.0}, "partly_crystallised": false, "strongest_bragg_peak_of_the_cations": 0.164, "closest_pair_across_without_hydrogen": {"atoms": "Te–O", "angstrom": 3.09}, "hydrogens_on_no_anion": 0, "oxygens_with_two_or_more_hydrogens": 1, "silicons_with_under_four_anions": 0, "quench_ps": 13.8, "structure_from_learned_potential": {"lattice_angstrom": [[12.271, 0.0, 0.0], [-6.135, 10.627, 0.0], [0.0, 0.0, 27.854]], "sites_fractional": [["Mo", 0.1448, 0.6567, 0.0587], ["Te", 0.81, 0.3213, 0.9943], ["Te", 0.8121, 0.3225, 0.1237], ["Mo", 0.3112, 0.9886, 0.0601], ["Te", 0.9785, 0.6561, 0.9941], ["Te", 0.9786, 0.6556, 0.1237], ["Mo", 0.1459, 0.1559, 0.0593], ["Te", 0.8122, 0.8216, 0.9949], ["Te", 0.8115, 0.8212, 0.1236], ["Mo", 0.3115, 0.489, 0.0587], ["Te", 0.9786, 0.154, 0.9944], ["Te", 0.9786, 0.156, 0.1232], ["Mo", 0.4779, 0.8219, 0.0599], ["Te", 0.1435, 0.4882, 0.9946], ["Te", 0.1419, 0.4875, 0.1215], ["Mo", 0.4785, 0.3227, 0.0594], ["Te", 0.1458, 0.9886, 0.9952], ["Te", 0.1446, 0.9896, 0.1245], ["Mo", 0.6456, 0.655, 0.0595], ["Te", 0.3121, 0.3219, 0.9946], ["Te", 0.312, 0.3238, 0.1237], ["Mo", 0.8119, 0.9882, 0.0592], ["Te", 0.4803, 0.6568, 0.9954], ["Te", 0.4779, 0.6543, 0.1238], ["Mo", 0.6448, 0.1557, 0.0596], ["Te", 0.3127, 0.8233, 0.9949], ["Te", 0.3107, 0.8212, 0.1244], ["Mo", 0.8123, 0.4891, 0.059], ["Te", 0.4774, 0.1544, 0.9953], ["Te", 0.4783, 0.1561, 0.1243], ["Mo", 0.9792, 0.8225, 0.0594], ["Te", 0.6451, 0.4886, 0.9948], ["Te", 0.6461, 0.4886, 0.1238], ["Mo", 0.9762, 0.3206, 0.0583], ["Te", 0.6446, 0.9884, 0.9953], ["Te", 0.6455, 0.9888, 0.1239], ["Si", 0.2066, 0.2362, 0.8092], ["O", 0.0006, 0.8163, 0.5861], ["Si", 0.76, 0.8571, 0.7755], ["O", 0.8335, 0.9535, 0.7318], ["Si", 0.6886, 0.3881, 0.7326], ["Si", 0.2062, 0.7758, 0.3051], ["O", 0.4076, 0.2327, 0.4939], ["Si", 0.1055, 0.662, 0.6926], ["O", 0.2372, 0.531, 0.3106], ["O", 0.2867, 0.2528, 0.2381], ["O", 0.8725, 0.6146, 0.6193], ["O", 0.466, 0.6914, 0.6218], ["O", 0.9795, 0.879, 0.3749], ["O", 0.282, 0.7424, 0.3447], ["O", 0.6395, 0.6816, 0.4859], ["Si", 0.1685, 0.4541, 0.7891], ["Si", 0.5117, 0.9672, 0.6101], ["O", 0.689, 0.7479, 0.5829], ["O", 0.3883, 0.1092, 0.7718], ["O", 0.3728, 0.9711, 0.384], ["O", 0.3151, 0.6281, 0.9038], ["Si", 0.0305, 0.0523, 0.5034], ["O", 0.2342, 0.6407, 0.5963], ["Si", 0.4043, 0.5092, 0.5343], ["Si", 0.6048, 0.5859, 0.7241], ["O", 0.51, 0.0983, 0.6234], ["O", 0.6054, 0.6153, 0.6673], ["O", 0.1767, 0.0966, 0.5154], ["O", 0.9615, 0.3072, 0.4179], ["O", 0.787, 0.1616, 0.4725], ["O", 0.3091, 0.9323, 0.7109], ["O", 0.4355, 0.1659, 0.325], ["O", 0.7478, 0.2169, 0.6457], ["Si", 0.5943, 0.6955, 0.3536], ["O", 0.9015, 0.1838, 0.5872], ["Si", 0.3011, 0.6971, 0.8561], ["O", 0.3091, 0.3597, 0.6653], ["Si", 0.98, 0.9428, 0.2751], ["Si", 0.3157, 0.3929, 0.722], ["O", 0.6362, 0.2645, 0.4709], ["O", 0.2544, 0.7087, 0.6955], ["O", 0.4591, 0.4903, 0.7386], ["O", 0.2439, 0.5925, 0.814], ["Si", 0.1762, 0.5459, 0.2605], ["O", 0.2596, 0.2636, 0.7541], ["O", 0.4895, 0.3984, 0.3268], ["O", 0.1469, 0.4124, 0.6336], ["Si", 0.6083, 0.7228, 0.6323], ["O", 0.8835, 0.8723, 0.8054], ["Si", 0.7632, 0.1649, 0.5938], ["Si", 0.196, 0.6128, 0.4345], ["O", 0.7305, 0.0639, 0.3471], ["Si", 0.5314, 0.3049, 0.4599], ["O", 0.9019, 0.5242, 0.8225], ["O", 0.0439, 0.5433, 0.6564], ["Si", 0.685, 0.0953, 0.2972], ["O", 0.4078, 0.4852, 0.4767], ["O", 0.5218, 0.4708, 0.2372], ["Si", 0.9507, 0.4949, 0.7726], ["O", 0.1229, 0.0263, 0.2781], ["Si", 0.5071, 0.2943, 0.3559], ["O", 0.4243, 0.8579, 0.5714], ["Si", 0.2651, 0.9736, 0.7586], ["O", 0.9258, 0.0356, 0.6475], ["Si", 0.7577, 0.2677, 0.4956], ["O", 0.4702, 0.8918, 0.6603], ["O", 0.1963, 0.0788, 0.4255], ["O", 0.0048, 0.3306, 0.3313], ["O", 0.3207, 0.9966, 0.4741], ["O", 0.8318, 0.4179, 0.7375], ["O", 0.8915, 0.0085, 0.3114], ["O", 0.8803, 0.408, 0.4894], ["O", 0.1326, 0.5477, 0.4851], ["O", 0.5577, 0.0449, 0.804], ["O", 0.4563, 0.8415, 0.7498], ["Si", 0.8342, 0.9132, 0.6769], ["O", 0.881, 0.4346, 0.3486], ["Si", 0.5913, 0.4997, 0.2887], ["Si", 0.2065, 0.8734, 0.8544], ["O", 0.0193, 0.4505, 0.5674], ["O", 0.1846, 0.6831, 0.2595], ["O", 0.2317, 0.4563, 0.7376], ["O", 0.4392, 0.814, 0.8423], ["O", 0.9051, 0.7964, 0.2908], ["Si", 0.3801, 0.7098, 0.5811], ["O", 0.4545, 0.2553, 0.4093], ["Si", 0.9592, 0.7587, 0.6415], ["O", 0.0482, 0.6253, 0.7461], ["O", 0.1276, 0.9643, 0.76], ["O", 0.9529, 0.0156, 0.553], ["Si", 0.224, 0.3442, 0.618], ["O", 0.2974, 0.9236, 0.2938], ["Si", 0.9155, 0.6719, 0.564], ["O", 0.8436, 0.6247, 0.3617], ["O", 0.2616, 0.5309, 0.2191], ["O", 0.6647, 0.8966, 0.8016], ["O", 0.3002, 0.9884, 0.8895], ["O", 0.7335, 0.238, 0.5521], ["O", 0.876, 0.0552, 0.408], ["O", 0.2976, 0.5856, 0.4059], ["O", 0.5715, 0.1082, 0.7155], ["O", 0.0821, 0.0988, 0.8181], ["O", 0.7839, 0.2435, 0.283], ["O", 0.0793, 0.5455, 0.3956], ["Si", 0.779, 0.4793, 0.3417], ["O", 0.5999, 0.4571, 0.4592], ["O", 0.6246, 0.3211, 0.6812], ["Si", 0.5339, 0.1367, 0.7683], ["O", 0.0727, 0.7475, 0.3261], ["O", 0.6313, 0.6398, 0.3078], ["O", 0.6703, 0.7138, 0.7563], ["O", 0.9544, 0.2, 0.2499], ["Si", 0.9089, 0.1725, 0.4447], ["Si", 0.0705, 0.9368, 0.4219], ["O", 0.2984, 0.4034, 0.5681], ["O", 0.5366, 0.5263, 0.5555], ["O", 0.7157, 0.0169, 0.2558], ["O", 0.6893, 0.8537, 0.6605], ["Si", 0.3229, 0.6366, 0.3508], ["Si", 0.9395, 0.3082, 0.2792], ["Si", 0.0072, 0.5091, 0.5172], ["O", 0.7912, 0.6379, 0.5338], ["O", 0.0773, 0.881, 0.8484], ["O", 0.4703, 0.7014, 0.3385], ["Si", 0.9764, 0.1089, 0.5979], ["O", 0.1251, 0.2002, 0.6055], ["Si", 0.3755, 0.8456, 0.7047], ["O", 0.1306, 0.845, 0.4222], ["O", 0.3954, 0.6379, 0.5351], ["Si", 0.5499, 0.557, 0.4536], ["Si", 0.0373, 0.9516, 0.807], ["Si", 0.2803, 0.8955, 0.4301], ["O", 0.6832, 0.5157, 0.7361], ["O", 0.9982, 0.633, 0.5308], ["O", 0.2031, 0.7455, 0.8734], ["O", 0.2601, 0.8802, 0.8008], ["O", 0.6551, 0.0162, 0.5924], ["O", 0.6582, 0.3625, 0.367], ["Si", 0.611, 0.1875, 0.6652], ["Si", 0.4085, 0.0233, 0.3288], ["O", 0.0734, 0.7679, 0.6732], ["O", 0.7197, 0.4874, 0.2895], ["O", 0.0104, 0.1642, 0.4796], ["Si", 0.5328, 0.9005, 0.7991], ["O", 0.708, 0.8368, 0.3654], ["Si", 0.8001, 0.9857, 0.3607], ["Si", 0.8609, 0.0508, 0.2563], ["O", 0.9824, 0.9321, 0.4666], ["O", 0.0275, 0.4404, 0.2512], ["Si", 0.9515, 0.759, 0.3401], ["O", 0.5605, 0.6032, 0.3991], ["O", 0.8845, 0.813, 0.6717], ["O", 0.5384, 0.0418, 0.3038], ["O", 0.1757, 0.3479, 0.8226], ["O", 0.2749, 0.7645, 0.4432], ["O", 0.6137, 0.2879, 0.7764], ["Si", 0.1108, 0.5117, 0.6133], ["O", 0.9047, 0.9641, 0.2288], ["Si", 0.9821, 0.4058, 0.3755], ["O", 0.3154, 0.2398, 0.8446], ["O", 0.0234, 0.4166, 0.7821], ["Si", 0.2801, 0.1061, 0.4768], ["Si", 0.6685, 0.6513, 0.54], ["H", 0.3414, 0.5431, 0.2302], ["H", 0.2256, 0.2799, 0.2357], ["H", 0.2396, 0.1706, 0.2548], ["H", 0.4431, 0.3885, 0.2367], ["H", 0.965, 0.5802, 0.8447], ["H", 0.3028, 0.0675, 0.8836], ["H", 0.3349, 0.5629, 0.8978], ["H", 0.3895, 0.2556, 0.8269]]}, "structure_after_r2scan": {"lattice_angstrom": [[12.271, 0.0, 0.0], [-6.135, 10.627, 0.0], [0.0, 0.0, 27.854]], "sites_fractional": [["Mo", 0.1223, 0.6143, 0.0567], ["Te", 0.7861, 0.2793, 0.9916], ["Te", 0.7889, 0.2799, 0.1217], ["Mo", 0.2888, 0.9478, 0.0581], ["Te", 0.9556, 0.6144, 0.9924], ["Te", 0.9559, 0.6133, 0.1217], ["Mo", 0.122, 0.1141, 0.0572], ["Te", 0.7891, 0.7794, 0.9926], ["Te", 0.7893, 0.7803, 0.1226], ["Mo", 0.287, 0.4455, 0.0568], ["Te", 0.9545, 0.1114, 0.992], ["Te", 0.954, 0.1144, 0.1207], ["Mo", 0.4551, 0.7811, 0.0574], ["Te", 0.1204, 0.4462, 0.992], ["Te", 0.117, 0.4432, 0.1198], ["Mo", 0.4553, 0.2811, 0.0577], ["Te", 0.1222, 0.947, 0.9933], ["Te", 0.1214, 0.9477, 0.1224], ["Mo", 0.6251, 0.6136, 0.0579], ["Te", 0.2887, 0.2799, 0.9924], ["Te", 0.2879, 0.281, 0.1218], ["Mo", 0.788, 0.9452, 0.0571], ["Te", 0.4584, 0.6138, 0.9943], ["Te", 0.4556, 0.6129, 0.1211], ["Mo", 0.622, 0.1142, 0.0573], ["Te", 0.2898, 0.7833, 0.9933], ["Te", 0.2881, 0.7797, 0.1222], ["Mo", 0.7893, 0.4462, 0.0569], ["Te", 0.4549, 0.1144, 0.9934], ["Te", 0.4559, 0.1148, 0.1225], ["Mo", 0.955, 0.7803, 0.0576], ["Te", 0.6222, 0.4466, 0.9929], ["Te", 0.624, 0.4464, 0.1222], ["Mo", 0.9517, 0.2781, 0.0556], ["Te", 0.6214, 0.9468, 0.9927], ["Te", 0.6222, 0.9471, 0.1217], ["Si", 0.2115, 0.2427, 0.8092], ["O", 0.0033, 0.824, 0.5871], ["Si", 0.7627, 0.8643, 0.7761], ["O", 0.8349, 0.9613, 0.7323], ["Si", 0.6891, 0.3922, 0.7329], ["Si", 0.2125, 0.7886, 0.3063], ["O", 0.4145, 0.2449, 0.4944], ["Si", 0.1074, 0.6679, 0.6929], ["O", 0.2416, 0.5444, 0.3102], ["O", 0.2948, 0.2783, 0.2466], ["O", 0.8744, 0.6225, 0.6202], ["O", 0.4717, 0.6981, 0.6213], ["O", 0.9843, 0.8884, 0.3773], ["O", 0.2921, 0.757, 0.3451], ["O", 0.6444, 0.6908, 0.4867], ["Si", 0.17, 0.4577, 0.7874], ["Si", 0.5158, 0.9738, 0.6102], ["O", 0.6953, 0.7555, 0.5833], ["O", 0.3892, 0.1125, 0.7718], ["O", 0.3791, 0.9844, 0.3853], ["O", 0.3076, 0.6248, 0.9018], ["Si", 0.0372, 0.0634, 0.5047], ["O", 0.2408, 0.6512, 0.5966], ["Si", 0.4094, 0.5161, 0.5342], ["Si", 0.6086, 0.5928, 0.7245], ["O", 0.5129, 0.104, 0.6235], ["O", 0.6113, 0.6229, 0.6674], ["O", 0.1836, 0.108, 0.5168], ["O", 0.9743, 0.3213, 0.4195], ["O", 0.7946, 0.1738, 0.4721], ["O", 0.3131, 0.9406, 0.7092], ["O", 0.4454, 0.1787, 0.3256], ["O", 0.7501, 0.2247, 0.6462], ["Si", 0.6019, 0.707, 0.3538], ["O", 0.906, 0.1928, 0.5884], ["Si", 0.2995, 0.6966, 0.8545], ["O", 0.3161, 0.3658, 0.665], ["Si", 0.9874, 0.9553, 0.2777], ["Si", 0.3202, 0.3981, 0.722], ["O", 0.6422, 0.2746, 0.4716], ["O", 0.2561, 0.7149, 0.6966], ["O", 0.4627, 0.4992, 0.7386], ["O", 0.2466, 0.5975, 0.8103], ["Si", 0.1781, 0.5586, 0.2603], ["O", 0.2674, 0.2701, 0.7542], ["O", 0.5006, 0.4128, 0.3282], ["O", 0.1563, 0.4235, 0.6337], ["Si", 0.6138, 0.7302, 0.6326], ["O", 0.8866, 0.8797, 0.8053], ["Si", 0.7674, 0.1736, 0.5945], ["Si", 0.2041, 0.6252, 0.4341], ["O", 0.7368, 0.0744, 0.3482], ["Si", 0.5382, 0.3159, 0.46], ["O", 0.8978, 0.5222, 0.8212], ["O", 0.0483, 0.5512, 0.6557], ["Si", 0.6905, 0.1045, 0.2979], ["O", 0.4139, 0.4933, 0.4767], ["O", 0.5343, 0.484, 0.2378], ["Si", 0.9506, 0.4969, 0.7719], ["O", 0.1292, 0.0399, 0.2839], ["Si", 0.5157, 0.3068, 0.3563], ["O", 0.4317, 0.8659, 0.5706], ["Si", 0.2663, 0.9779, 0.7574], ["O", 0.9301, 0.0442, 0.6484], ["Si", 0.7643, 0.2782, 0.4958], ["O", 0.471, 0.8953, 0.6596], ["O", 0.2021, 0.0897, 0.427], ["O", 0.0087, 0.3375, 0.3322], ["O", 0.3282, 0.0087, 0.4754], ["O", 0.8319, 0.4204, 0.7363], ["O", 0.8973, 0.019, 0.3125], ["O", 0.8863, 0.419, 0.4903], ["O", 0.1392, 0.5604, 0.4849], ["O", 0.5588, 0.0493, 0.8044], ["O", 0.4612, 0.8494, 0.749], ["Si", 0.8373, 0.9215, 0.6777], ["O", 0.8882, 0.4447, 0.3502], ["Si", 0.6018, 0.5126, 0.2892], ["Si", 0.2065, 0.8724, 0.8521], ["O", 0.0282, 0.4588, 0.5669], ["O", 0.1869, 0.6957, 0.261], ["O", 0.2324, 0.4581, 0.7357], ["O", 0.4383, 0.8149, 0.8414], ["O", 0.9136, 0.8079, 0.2927], ["Si", 0.3861, 0.7179, 0.5809], ["O", 0.4609, 0.267, 0.4097], ["Si", 0.9618, 0.7665, 0.6424], ["O", 0.0461, 0.6286, 0.7455], ["O", 0.1289, 0.9694, 0.7584], ["O", 0.9584, 0.025, 0.5541], ["Si", 0.2308, 0.3525, 0.6183], ["O", 0.3019, 0.9369, 0.2953], ["Si", 0.9195, 0.6796, 0.5651], ["O", 0.8514, 0.6351, 0.3639], ["O", 0.2541, 0.5409, 0.2166], ["O", 0.666, 0.9015, 0.8021], ["O", 0.3051, 0.9841, 0.8867], ["O", 0.739, 0.2466, 0.5523], ["O", 0.8845, 0.0673, 0.4086], ["O", 0.3058, 0.5987, 0.4056], ["O", 0.5738, 0.1137, 0.7158], ["O", 0.0879, 0.1045, 0.8173], ["O", 0.7883, 0.2531, 0.2844], ["O", 0.0874, 0.5572, 0.3955], ["Si", 0.787, 0.4902, 0.3431], ["O", 0.6074, 0.4682, 0.4597], ["O", 0.6233, 0.3257, 0.6816], ["Si", 0.5348, 0.1409, 0.7688], ["O", 0.081, 0.7598, 0.3297], ["O", 0.6428, 0.6529, 0.309], ["O", 0.6747, 0.7212, 0.7562], ["O", 0.9594, 0.2102, 0.2506], ["Si", 0.9178, 0.1848, 0.445], ["Si", 0.0764, 0.9472, 0.4235], ["O", 0.3037, 0.4097, 0.5679], ["O", 0.5419, 0.534, 0.5558], ["O", 0.7214, 0.0255, 0.257], ["O", 0.6929, 0.8618, 0.6605], ["Si", 0.3298, 0.6485, 0.35], ["Si", 0.9437, 0.3175, 0.2798], ["Si", 0.0146, 0.5196, 0.5175], ["O", 0.7959, 0.6443, 0.5341], ["O", 0.0797, 0.8843, 0.8465], ["O", 0.4774, 0.7112, 0.3382], ["Si", 0.9807, 0.1178, 0.5989], ["O", 0.1294, 0.2089, 0.6063], ["Si", 0.3781, 0.8523, 0.7047], ["O", 0.1372, 0.8564, 0.4247], ["O", 0.3994, 0.6442, 0.535], ["Si", 0.5563, 0.5673, 0.4536], ["Si", 0.041, 0.9571, 0.8063], ["Si", 0.2876, 0.9077, 0.4311], ["O", 0.6851, 0.5207, 0.7365], ["O", 0.0045, 0.642, 0.5328], ["O", 0.1977, 0.7414, 0.8694], ["O", 0.2591, 0.8804, 0.7979], ["O", 0.6603, 0.0244, 0.5931], ["O", 0.6662, 0.3732, 0.3686], ["Si", 0.6124, 0.1932, 0.6657], ["Si", 0.4151, 0.035, 0.3296], ["O", 0.0758, 0.7745, 0.6737], ["O", 0.7294, 0.4988, 0.291], ["O", 0.0174, 0.1754, 0.481], ["Si", 0.5333, 0.9046, 0.7996], ["O", 0.7142, 0.8482, 0.3672], ["Si", 0.8069, 0.997, 0.3614], ["Si", 0.867, 0.0608, 0.256], ["O", 0.9891, 0.9428, 0.4685], ["O", 0.0291, 0.452, 0.2536], ["Si", 0.9582, 0.7698, 0.342], ["O", 0.5671, 0.6144, 0.3995], ["O", 0.8874, 0.821, 0.6727], ["O", 0.5437, 0.0492, 0.3055], ["O", 0.1762, 0.3517, 0.8208], ["O", 0.2831, 0.7768, 0.4438], ["O", 0.6147, 0.2924, 0.7767], ["Si", 0.118, 0.521, 0.6132], ["O", 0.9133, 0.974, 0.2306], ["Si", 0.9906, 0.4162, 0.3759], ["O", 0.3177, 0.2489, 0.8461], ["O", 0.0246, 0.4199, 0.7801], ["Si", 0.287, 0.1176, 0.4778], ["Si", 0.6737, 0.6588, 0.5403], ["H", 0.345, 0.5848, 0.2171], ["H", 0.2295, 0.2938, 0.2356], ["H", 0.2489, 0.1947, 0.2619], ["H", 0.451, 0.4065, 0.238], ["H", 0.954, 0.5656, 0.8474], ["H", 0.3039, 0.0622, 0.8868], ["H", 0.3651, 0.5928, 0.902], ["H", 0.3993, 0.2767, 0.8322]]}, "definitions": "The barrier for holes is the channel's valence edge less the insulator's, and that for electrons is the insulator's conduction edge less the channel's. By our own rule, the glass's valence edge passes over one filled level for every 20 anions, which in oxides usually puts it 0.2 to 0.7 eV under the highest, and with nitrogen can put it further. Its conduction edge passes over up to as many empty levels that are spread over fewer than ten atoms.", "run_times": ["r²SCAN and HSE06 on the channel in our DFT code, 2 runs (3 to 12 atoms): 17 to 235 s each on 16 vCPUs (AMD EPYC, Intel Xeon).", "melt, quench and vibrations of the glass with PET-MAD, 6 runs (117 atoms): 2,438 to 2,602 s each on 4 vCPUs (AMD EPYC).", "r²SCAN relaxation of the glass in our DFT code, 6 runs (117 atoms): 114 to 294 s each on 16 vCPUs (AMD EPYC, Intel Xeon).", "levels of the glass in our DFT code, once with HSE06 and twice with dielectric-dependent PBE0, 6 runs (117 atoms): 205 to 374 s each on 16 vCPUs (AMD EPYC, Intel Xeon).", "melt and quench of the film with PET-MAD, 16 runs (171 atoms): 975 to 2,880 s each on 4 vCPUs (AMD EPYC, Intel Xeon).", "relaxation of the sheet on the film with PET-MAD and D3, 16 runs (207 atoms): 153 to 1,150 s each on 4 vCPUs (AMD EPYC, Intel Xeon).", "r²SCAN+rVV10 relaxation of the stack in our DFT code, 16 runs (207 atoms): 90 to 247 s each on 16 vCPUs (AMD EPYC, Intel Xeon)."]}